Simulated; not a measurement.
{"formula": "LiBO2", "space_group": "P2_1/c", "property": "relaxed structure and ground state", "method": {"name": "BLYP", "program": "dft", "in_general": "The crystal is relaxed with density functional theory in a plane-wave PAW code, using BLYP, a GGA functional, with spin. DFT starts from a learned potential's guess (PET-MAD or PET-OMat) where that lies near the starting structure, and from the starting structure too where the guess goes far. A few collinear magnetic orders are tried wherever a moment survives, and the relaxation keeps the starting symmetry unless such an order lowers it. All this is at 0 K, for perfectly ordered crystals, without zero-point energy, spin–orbit coupling, a Hubbard U or long-range dispersion forces."}, "structure": {"cell": {"a": 5.675, "b": 4.418, "c": 6.799, "beta": 108.93}, "sites": [["Li", "4e", 0.0593, 0.2134, 0.1437], ["B", "4e", 0.3727, 0.6821, 0.2197], ["O", "4e", 0.1376, 0.7205, 0.6636], ["O", "4e", 0.4126, 0.1363, 0.7317]], "relaxed_in": "BLYP", "starting_structure": "a measured one from the Crystallography Open Database", "before_relaxation": {"space_group": "P2_1/c", "cell": {"a": 5.838, "b": 4.348, "c": 6.449, "beta": 115.12}, "sites": [["Li", "4e", 0.0678, 0.2131, 0.1563], ["B", "4e", 0.3767, 0.6735, 0.228], ["O", "4e", 0.1452, 0.7259, 0.6831], ["O", "4e", 0.4154, 0.145, 0.7408]]}}, "values": {"volume_Å3_per_atom": 10.08, "density_g_per_cm3": 2.05, "formation_energy_eV_per_atom": -2.547, "band_gap_eV": 5.23, "least_direct_gap_eV": 5.23, "magnetic_order": "none"}, "measured": ["Measured at an unlisted temperature: a = 5.838 Å, b = 4.348 Å, c = 6.449 Å and β = 115.12° (Zachariasen, Acta Crystallographica 17, 749, 1964; COD 2310701). The relaxed volume is 8.8% larger. In the measured cell, the relaxed fractional coordinates put every atom within 0.12 Å of its measured place."], "notes_on_the_results": {"notes": ["Relaxed LiBO₂: space group P2_1/c, 16 atoms in the primitive cell, 10.08 Å³ per atom, 2.05 g/cm³", "Neighbours: Li has 5 O (4 at 1.96 to 2.02 and 1 at 2.54 Å). B has 3 O (1 at 1.33, 1 at 1.41 and 1 at 1.42 Å). O1 has 1 B at 1.33 Å and 4 Li (3 at 1.96 to 2.02 and 1 at 2.54 Å). O2 has 2 B at 1.41 and 1.42 Å (133° apart) and 1 Li at 2.01 Å. The shortest Li–Li distance is 2.64 Å and Li–B 2.67 Å.", "Formation energy: −2.547 eV per atom, from bcc Li (space group Im-3m), α-rhombohedral B (space group R-3m) and O₂ molecules.", "Magnetism: no moments survive from a start with parallel spins.", "Band gap (BLYP): 5.23 eV, direct, at Γ."]}, "run_times": {"this_calculation": ["BLYP single point, 2 runs (16 atoms): 9 s (72 k-points, spin-polarised) and 10 s (240 k-points) on 4 vCPUs (Intel Xeon).", "BLYP relaxation, 2 runs (16 atoms): 6 s (60 k-points, 2 steps) and 12 s (72 k-points, 9 steps) on 4 vCPUs (Intel Xeon).", "BLYP single point with band energies, 2 runs (16 atoms, 60 k-points): 5 s (bands at 5 k-points) and 13 s (bands at 135 k-points) on 4 vCPUs (Intel Xeon).", "Together these used 3.7 vCPU-minutes."]}}